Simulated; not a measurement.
{"formula": "NbFe4Al3", "space_group": "P4/mmm", "property": "band gap", "method": {"name": "HSE06, without phonons or spin–orbit coupling", "program": "dft", "known_error": "In our tests HSE06 closed several narrow gaps, of up to 0.3 eV, and an optical one of 0.75 eV. A zero can also be false where the real crystal has a lower symmetry."}, "notes": ["The remaining notes are on the crystal's structure and ground state.", "r²SCAN puts the magnetic metals Cr, Fe and Co too low in energy beside many of their compounds, so one that has been made can seem unstable, most of all where that element is among its competing phases.", "r²SCAN can give a metal moments that are too large, or that the real one lacks, and can choose the wrong order."], "values": {"band_gap_eV": 0.0}, "structure": {"cell": {"a": 4.208, "c": 5.854}, "sites": [["Nb", "1a", 0, 0, 0], ["Fe", "4i", 0, 0.5, 0.2571], ["Al", "1b", 0, 0, 0.5], ["Al", "1c", 0.5, 0.5, 0], ["Al", "1d", 0.5, 0.5, 0.5]], "relaxed_in": "r²SCAN", "starting_structure": "a calculated one from the Alexandria database"}, "ground_state": {"method": "r²SCAN", "program": "dft", "energy_above_hull_meV_per_atom": 97, "band_gap_eV": 0.0, "magnetic_order": "antiferromagnetic"}, "run_times": {"this_property": ["HSE06 single point with band energies (8 atoms, 245 k-points, bands at 7 k-points, spin-polarised): 50 s on 16 vCPUs (AMD EPYC).", "HSE06 single point (8 atoms, 245 k-points, spin-polarised): 31 s on 16 vCPUs (AMD EPYC).", "Together these used 22 vCPU-minutes."]}}